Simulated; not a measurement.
{"material": "AuCu₃ on c-BN(001)", "family": "contacts to nitride semiconductors", "design": {"semiconductor": "c-BN", "face": "(001)", "contact": "AuCu3"}, "name": "AuCu₃ on c-BN(001)", "semiconductor": "c-BN", "semiconductor_face": "(001)", "contact": "AuCu3", "contact_structure": "relaxed from COD 9013496", "contact_space_group": "Pm-3m", "spin": "none, so any magnetic order is left out", "terminating_element": null, "segregated_element": null, "method": "Periodic cells of alternating semiconductor and contact, each with two interfaces and its own orientation of the contact, which takes the strain. The learned potential PET-MAD chose each cell's endings and arrangement. Our DFT code then relaxed all but the semiconductor's middle in r²SCAN (PAW, 480 eV). A barrier joins r²SCAN's Fermi level to the bulk's HSE06 band edges through the electrostatic potential in that middle, with spin–orbit coupling in the valence edge. It and the interface energy are means of the cell's two interfaces. The interface energy is against the bulk semiconductor and the strained contact, whose strain energy is the learned potential's, at the chemical potentials given, which are in the middle of any range that is left free, and against the pure element for any added atoms. That with no reservoir has each cell at the potentials that favour it least, of those that the two crystals allow. A relaxation has settled once its forces are under 0.12 eV/Å and the next step promises under 0.03 eV, or once they are under 0.35 eV/Å and two steps have gained under 0.03 eV.", "check_against_measurements": {"summary": "This method failed its comparison with measurements on such contacts. Against published electron barriers of 13 contacts on GaN and AlN, it was 1.16 eV off (root mean square), though studies of n-type and p-type layers differ by more than that among themselves. Within one study, the difference between two contacts was 1.00 eV off, which is worse than the 0.42 eV of predicting none. AlGaN₂, BN, most compounds and interface energies are unchecked. That comparison came before the search was made to favour stoichiometric faces, and a rerun of most of its cases was still worse than predicting none. The calculated gaps of GaN and AlN are 3.15 and 5.61 eV, against a measured 3.43 (Liu et al., MRS Proceedings) and 6.02 (Physical Review B 82, 075208, 2010). So these values are this method's, and aren't known to be a real contact's.", "properties": {}}, "notes": ["every interface is clean and at 0 K; the search lets the outer 3 to 4 Å of each crystal mix, which for a reactive metal can take up most or all of the contact, as that may be only 11 Å thick", "the search is short and can miss the lowest arrangement, and the barriers have no image lowering or band bending", "the k-mesh is shifted to leave out the zone's centre, so states at a band's very edge aren't sampled; a negative barrier means that the Fermi level lies in the band, and its size is rough", "VASP supplied the band edges' small steps from the k-mesh to the true extrema, and the spin–orbit shift", "in choosing the cells, any more or less N than a stoichiometric face has was priced at whichever end of the semiconductor's range of chemical potentials favours it least"], "electron_barrier_eV": 3.47, "hole_barrier_eV": 2.31, "hse06_band_gap_eV": 5.78, "interface_energy_J_per_m2": 5.04, "interface_energy_with_no_reservoir_J_per_m2": 5.05, "values_are": "means over the cells", "cells_without_a_result": 0, "barrier_standard_error_eV": 0.44, "barrier_standard_error_is": "from the difference between a cell's two interfaces", "chemical_potentials_against_the_elements_eV": {"B": -1.32, "N": -1.32, "Au": -0.08, "Cu": -0.03}, "cells": [{"contact_face": "(100)", "contact_strains_percent": [-3.2, -3.2], "area_angstrom2": 26.1, "formula": "Au6B42Cu20N42", "electron_barrier_eV": 3.78, "hole_barrier_eV": 2.0, "interface_energy_J_per_m2": 4.86, "rough_electron_barriers_at_the_semiconductors_upper_and_lower_faces_from_the_field_in_its_middle_eV": [4.13, 3.43], "k_mesh": [6, 6, 1], "largest_force_eV_per_angstrom": 0.311, "relaxation_settled": true, "thickest_mixed_layer_angstrom": 0.0, "contact_atoms": 26, "contact_atoms_over_3.6_angstrom_from_the_semiconductors": 16, "structure_from_the_learned_potential": {"lattice_angstrom": [[5.11, 0.0, 0.0], [0.0, 5.11, 0.0], [1.744, 1.396, 32.459]], "species": ["Cu", "Au", "Au", "Cu", "Cu", "Cu", "Cu", "Cu", "N", "N", "B", "B", "B", "B", "N", "N", "N", "N", "B", "B", "B", "B", "N", "N", "N", "N", "B", "B", "B", "B", "N", "N", "N", "N", "B", "B", "B", "B", "N", "N", "N", "N", "B", "B", "B", "B", "N", "N", "N", "N", "B", "B", "B", "B", "N", "N", "N", "N", "B", "B", "B", "B", "N", "N", "N", "N", "B", "B", "B", "B", "N", "N", "N", "N", "B", "B", "B", "B", "N", "N", "N", "N", "B", "B", "B", "B", "N", "N", "N", "N", "B", "B", "Cu", "Cu", "Cu", "Au", "Au", "Cu", "Cu", "Cu", "Cu", "Cu", "Cu", "Au", "Cu", "Au", "Cu", "Cu", "Cu", "Cu"], "cartesian_positions_angstrom": [[3.764, 1.212, -13.356], [1.223, 1.1, -13.262], [3.83, 3.785, -13.192], [1.261, 3.681, -13.16], [4.988, 2.299, -11.428], [2.467, 2.612, -11.258], [2.59, 5.015, -11.267], [0.052, 4.543, -10.774], [2.548, 1.254, -9.907], [-0.008, 1.193, -9.903], [3.828, 1.262, -9.119], [1.27, 1.262, -9.118], [4.217, 3.845, -8.816], [0.883, 3.845, -8.824], [3.827, 2.564, -8.137], [1.273, 2.567, -8.135], [3.818, 5.104, -8.104], [1.284, 5.098, -8.102], [2.55, 2.566, -7.241], [2.552, 5.096, -7.217], [5.108, 2.543, -7.197], [-0.001, 0.013, -7.18], [2.55, 1.282, -6.328], [2.557, 3.826, -6.314], [5.109, 1.282, -6.306], [0.001, 3.829, -6.3], [3.82, 1.278, -5.408], [1.286, 3.829, -5.405], [1.286, 1.278, -5.406], [3.828, 3.83, -5.404], [1.274, 5.11, -4.514], [3.827, -0.001, -4.514], [1.282, 2.552, -4.512], [3.829, 2.553, -4.512], [2.557, 2.554, -3.606], [2.552, 0.002, -3.609], [5.11, 2.557, -3.61], [5.106, -0.002, -3.61], [2.555, 3.832, -2.71], [2.555, 1.278, -2.71], [5.11, 3.832, -2.71], [5.11, 1.278, -2.71], [3.832, 1.278, -1.807], [3.832, 3.832, -1.807], [1.278, 1.278, -1.807], [1.278, 3.832, -1.807], [3.832, 2.555, -0.903], [3.832, 5.11, -0.903], [1.278, 2.555, -0.903], [1.278, 5.11, -0.903], [0.0, 0.0, 0.0], [0.0, 2.555, 0.0], [2.555, 0.0, 0.0], [2.555, 2.555, 0.0], [0.0, 1.278, 0.903], [0.0, 3.832, 0.903], [2.555, 1.278, 0.903], [2.555, 3.832, 0.903], [1.278, 3.832, 1.807], [1.278, 1.278, 1.807], [3.832, 3.832, 1.807], [3.832, 1.278, 1.807], [1.278, 5.11, 2.71], [1.278, 2.555, 2.71], [3.832, 5.11, 2.71], [3.832, 2.555, 2.71], [2.555, 2.555, 3.614], [2.556, 0.001, 3.609], [0.001, 2.557, 3.615], [0.0, 0.004, 3.614], [2.556, 3.836, 4.507], [2.559, 1.275, 4.507], [5.108, 1.28, 4.517], [5.11, 3.836, 4.516], [1.288, 3.837, 5.412], [1.288, 1.277, 5.409], [3.825, 3.842, 5.418], [3.826, 1.271, 5.425], [1.29, 2.556, 6.295], [1.291, 0.003, 6.3], [3.825, 2.56, 6.313], [3.824, -0.002, 6.338], [5.085, 2.561, 7.195], [0.016, 0.002, 7.224], [2.589, 2.558, 7.248], [2.546, 5.11, 7.283], [0.059, 1.276, 8.064], [0.064, 3.842, 8.07], [2.508, 3.834, 8.157], [2.504, 1.28, 8.155], [1.248, 1.642, 8.806], [1.254, 3.474, 8.809], [3.911, 1.242, 9.546], [3.912, 3.872, 9.549], [0.664, 2.556, 10.706], [0.384, 5.112, 11.336], [3.079, 2.553, 11.558], [2.922, -0.002, 11.538], [1.67, 1.272, 13.343], [1.664, 3.828, 13.339], [4.287, 3.854, 13.397], [4.291, 1.26, 13.402], [2.997, 5.113, 15.325], [0.448, 5.104, 15.331], [0.416, 2.553, 15.32], [2.967, 2.56, 15.308], [1.714, 1.264, 17.256], [1.714, 3.85, 17.286], [4.248, 3.854, 17.276], [4.263, 1.268, 17.266]]}, "structure_relaxed_in_r2scan": {"lattice_angstrom": [[5.11, 0.0, 0.0], [0.0, 5.11, 0.0], [1.74, 1.396, 32.472]], "species": ["Cu", "Au", "Au", "Cu", "Cu", "Cu", "Cu", "Cu", "N", "N", "B", "B", "B", "B", "N", "N", "N", "N", "B", "B", "B", "B", "N", "N", "N", "N", "B", "B", "B", "B", "N", "N", "N", "N", "B", "B", "B", "B", "N", "N", "N", "N", "B", "B", "B", "B", "N", "N", "N", "N", "B", "B", "B", "B", "N", "N", "N", "N", "B", "B", "B", "B", "N", "N", "N", "N", "B", "B", "B", "B", "N", "N", "N", "N", "B", "B", "B", "B", "N", "N", "N", "N", "B", "B", "B", "B", "N", "N", "N", "N", "B", "B", "Cu", "Cu", "Cu", "Au", "Au", "Cu", "Cu", "Cu", "Cu", "Cu", "Cu", "Au", "Cu", "Au", "Cu", "Cu", "Cu", "Cu"], "cartesian_positions_angstrom": [[3.801, 1.192, -13.344], [1.258, 1.11, -13.261], [3.828, 3.763, -13.194], [1.261, 3.687, -13.168], [5.016, 2.316, -11.422], [2.495, 2.597, -11.274], [2.601, 5.032, -11.282], [0.05, 4.613, -10.886], [2.551, 1.257, -9.907], [-0.002, 1.21, -9.91], [3.833, 1.26, -9.109], [1.272, 1.261, -9.112], [4.236, 3.842, -8.805], [0.871, 3.841, -8.818], [3.828, 2.565, -8.137], [1.276, 2.563, -8.14], [3.823, 5.101, -8.111], [1.282, 5.1, -8.114], [2.552, 2.57, -7.244], [2.551, 5.094, -7.227], [5.109, 2.538, -7.199], [0.002, 0.016, -7.183], [2.554, 1.282, -6.334], [2.552, 3.828, -6.31], [5.11, 1.281, -6.307], [-0.005, 3.829, -6.301], [3.82, 1.278, -5.413], [1.276, 3.829, -5.409], [1.29, 1.279, -5.413], [3.827, 3.829, -5.407], [1.278, 5.109, -4.512], [3.832, -0.001, -4.51], [1.277, 2.554, -4.508], [3.825, 2.554, -4.508], [2.552, 2.554, -3.605], [2.554, 0.0, -3.61], [5.107, 2.554, -3.608], [5.111, 0.001, -3.608], [2.555, 3.832, -2.71], [2.555, 1.278, -2.71], [5.11, 3.832, -2.71], [5.11, 1.278, -2.71], [3.832, 1.278, -1.807], [3.832, 3.832, -1.807], [1.278, 1.278, -1.807], [1.278, 3.832, -1.807], [3.832, 2.555, -0.903], [3.832, 5.11, -0.903], [1.278, 2.555, -0.903], [1.278, 5.11, -0.903], [0.0, 0.0, 0.0], [0.0, 2.555, 0.0], [2.555, 0.0, 0.0], [2.555, 2.555, 0.0], [0.0, 1.278, 0.903], [0.0, 3.832, 0.903], [2.555, 1.278, 0.903], [2.555, 3.832, 0.903], [1.278, 3.832, 1.807], [1.278, 1.278, 1.807], [3.832, 3.832, 1.807], [3.832, 1.278, 1.807], [1.278, 5.11, 2.71], [1.278, 2.555, 2.71], [3.832, 5.11, 2.71], [3.832, 2.555, 2.71], [2.557, 2.556, 3.61], [2.556, 0.004, 3.608], [-0.002, 2.552, 3.613], [-0.001, -0.0, 3.61], [2.561, 3.837, 4.511], [2.561, 1.278, 4.514], [5.102, 1.274, 4.52], [5.103, 3.833, 4.516], [1.283, 3.834, 5.407], [1.283, 1.278, 5.41], [3.826, 3.841, 5.423], [3.825, 1.27, 5.426], [1.285, 2.557, 6.301], [1.286, 0.001, 6.303], [3.822, 2.556, 6.322], [3.826, 0.0, 6.341], [5.081, 2.556, 7.202], [0.019, -0.002, 7.225], [2.582, 2.557, 7.246], [2.538, 5.109, 7.276], [0.06, 1.272, 8.077], [0.063, 3.838, 8.08], [2.502, 3.834, 8.16], [2.501, 1.276, 8.158], [1.249, 1.62, 8.809], [1.252, 3.495, 8.814], [3.91, 1.242, 9.553], [3.909, 3.868, 9.554], [0.746, 2.556, 10.678], [0.378, 5.112, 11.354], [3.164, 2.555, 11.592], [2.93, 0.001, 11.585], [1.685, 1.282, 13.357], [1.689, 3.832, 13.356], [4.312, 3.855, 13.44], [4.307, 1.256, 13.448], [3.016, 5.113, 15.331], [0.469, 5.107, 15.35], [0.426, 2.556, 15.353], [2.971, 2.56, 15.326], [1.721, 1.272, 17.28], [1.727, 3.852, 17.303], [4.27, 3.846, 17.295], [4.276, 1.267, 17.284]]}}, {"contact_face": "(110)", "contact_strains_percent": [2.6, -3.2], "area_angstrom2": 39.2, "formula": "Au10B51Cu32N51", "electron_barrier_eV": 3.16, "hole_barrier_eV": 2.62, "interface_energy_J_per_m2": 5.22, "rough_electron_barriers_at_the_semiconductors_upper_and_lower_faces_from_the_field_in_its_middle_eV": [2.36, 3.96], "k_mesh": [6, 4, 1], "largest_force_eV_per_angstrom": 0.327, "relaxation_settled": true, "thickest_mixed_layer_angstrom": 0.0, "contact_atoms": 42, "contact_atoms_over_3.6_angstrom_from_the_semiconductors": 28, "structure_from_the_learned_potential": {"lattice_angstrom": [[5.11, 0.0, 0.0], [0.0, 7.665, 0.0], [2.029, -0.349, 30.106]], "species": ["Cu", "Cu", "Cu", "Cu", "Cu", "Au", "Au", "Cu", "Cu", "Cu", "Cu", "B", "B", "B", "N", "N", "N", "N", "N", "N", "B", "B", "B", "B", "B", "B", "N", "N", "N", "N", "N", "N", "B", "B", "B", "B", "B", "B", "N", "N", "N", "N", "N", "N", "B", "B", "B", "B", "B", "B", "N", "N", "N", "N", "N", "N", "B", "B", "B", "B", "B", "B", "N", "N", "N", "N", "N", "N", "B", "B", "B", "B", "B", "B", "N", "N", "N", "N", "N", "N", "B", "B", "B", "B", "B", "B", "N", "N", "N", "N", "N", "N", "B", "B", "B", "B", "B", "B", "N", "N", "N", "N", "N", "N", "B", "B", "B", "B", "B", "B", "N", "N", "N", "Cu", "Cu", "Cu", "Cu", "Cu", "Au", "Au", "Cu", "Cu", "Cu", "Cu", "Cu", "Cu", "Au", "Au", "Cu", "Cu", "Cu", "Cu", "Cu", "Cu", "Au", "Au", "Cu", "Cu", "Cu", "Cu", "Cu", "Cu", "Au", "Au"], "cartesian_positions_angstrom": [[0.236, 4.048, -10.503], [2.855, 0.297, -10.42], [0.244, 0.34, -10.41], [2.757, 4.113, -10.37], [1.576, 6.195, -9.401], [4.243, 5.863, -9.136], [3.978, 2.219, -9.016], [1.421, 2.257, -8.921], [0.084, 0.104, -7.785], [2.622, 0.026, -7.758], [2.448, 4.978, -7.67], [0.279, 2.538, -7.15], [5.054, 5.157, -7.136], [2.298, 2.528, -7.067], [5.105, 3.852, -6.402], [0.001, 6.331, -6.322], [2.549, 6.383, -6.304], [0.027, 1.375, -6.285], [2.566, 1.32, -6.278], [2.54, 3.738, -6.255], [1.293, 6.391, -5.464], [3.811, 6.391, -5.462], [3.851, 1.29, -5.433], [3.812, 3.814, -5.411], [1.284, 1.259, -5.406], [1.291, 3.843, -5.381], [3.835, 0.002, -4.526], [3.826, 5.098, -4.518], [1.278, 5.107, -4.511], [1.272, 7.659, -4.522], [3.841, 2.56, -4.491], [1.264, 2.561, -4.49], [2.553, -0.001, -3.623], [2.552, 2.557, -3.604], [2.555, 5.112, -3.611], [5.11, -0.005, -3.621], [5.109, 2.553, -3.596], [5.108, 5.114, -3.614], [2.555, 1.278, -2.71], [2.555, 3.832, -2.71], [2.555, 6.387, -2.71], [5.11, 1.278, -2.71], [5.11, 3.832, -2.71], [5.11, 6.387, -2.71], [3.832, 6.387, -1.807], [3.832, 1.278, -1.807], [3.832, 3.832, -1.807], [1.278, 6.387, -1.807], [1.278, 1.278, -1.807], [1.278, 3.832, -1.807], [3.832, 7.665, -0.903], [3.832, 2.555, -0.903], [3.832, 5.11, -0.903], [1.278, 7.665, -0.903], [1.278, 2.555, -0.903], [1.278, 5.11, -0.903], [0.0, 5.11, 0.0], [0.0, 0.0, 0.0], [0.0, 2.555, 0.0], [2.555, 5.11, 0.0], [2.555, 0.0, 0.0], [2.555, 2.555, 0.0], [0.0, 6.387, 0.903], [0.0, 1.278, 0.903], [0.0, 3.832, 0.903], [2.555, 6.387, 0.903], [2.555, 1.278, 0.903], [2.555, 3.832, 0.903], [1.278, 3.832, 1.807], [1.278, 6.387, 1.807], [1.278, 1.278, 1.807], [3.832, 3.832, 1.807], [3.832, 6.387, 1.807], [3.832, 1.278, 1.807], [1.278, 5.11, 2.71], [1.278, 7.665, 2.71], [1.278, 2.555, 2.71], [3.832, 5.11, 2.71], [3.832, 7.665, 2.71], [3.832, 2.555, 2.71], [2.553, 2.557, 3.599], [2.559, 5.113, 3.591], [2.555, 0.007, 3.6], [0.003, 2.557, 3.599], [-0.001, 5.105, 3.598], [0.001, -0.006, 3.6], [5.097, 1.275, 4.51], [2.561, 6.39, 4.504], [2.556, 3.833, 4.508], [-0.001, 3.836, 4.516], [2.546, 1.287, 4.517], [-0.002, 6.376, 4.519], [1.253, 1.284, 5.389], [3.826, 3.839, 5.394], [3.832, 1.286, 5.396], [1.288, 3.845, 5.385], [3.817, 6.357, 5.398], [1.301, 6.369, 5.392], [1.263, 2.538, 6.31], [3.815, 0.008, 6.321], [1.26, 0.0, 6.324], [1.314, 5.12, 6.329], [3.828, 5.093, 6.332], [3.835, 2.547, 6.348], [0.008, 2.848, 7.07], [5.076, 7.388, 7.089], [2.546, 0.216, 7.165], [2.577, 4.947, 7.183], [2.527, 2.484, 7.248], [0.036, 5.111, 7.305], [0.105, 3.802, 8.091], [5.01, 6.422, 8.108], [2.544, 1.273, 8.136], [1.984, 3.877, 8.826], [3.245, 6.056, 9.012], [1.247, 7.595, 9.071], [4.197, 3.796, 9.746], [3.4, 1.376, 9.944], [0.816, 1.968, 10.536], [1.152, 5.571, 10.591], [2.538, 3.663, 11.553], [4.82, 7.551, 11.612], [2.249, 7.631, 11.68], [5.061, 3.809, 12.052], [1.01, 5.779, 13.142], [1.054, 1.788, 13.114], [3.558, 5.7, 12.942], [3.605, 1.805, 12.971], [2.242, 3.76, 14.261], [2.307, 7.599, 14.372], [4.77, 3.755, 14.479], [4.83, 7.594, 14.379], [3.555, 5.682, 15.601], [3.562, 1.834, 15.676], [1.009, 5.674, 15.725], [1.011, 1.845, 15.708], [4.872, 3.74, 17.062], [4.844, 7.611, 17.026], [2.317, 3.734, 16.964], [2.285, 7.619, 17.024], [0.995, 5.701, 18.358], [1.017, 1.847, 18.364], [3.55, 5.67, 18.205], [3.581, 1.84, 18.391]]}, "structure_relaxed_in_r2scan": {"lattice_angstrom": [[5.11, 0.0, 0.0], [0.0, 7.665, 0.0], [1.968, -0.323, 30.15]], "species": ["Cu", "Cu", "Cu", "Cu", "Cu", "Au", "Au", "Cu", "Cu", "Cu", "Cu", "B", "B", "B", "N", "N", "N", "N", "N", "N", "B", "B", "B", "B", "B", "B", "N", "N", "N", "N", "N", "N", "B", "B", "B", "B", "B", "B", "N", "N", "N", "N", "N", "N", "B", "B", "B", "B", "B", "B", "N", "N", "N", "N", "N", "N", "B", "B", "B", "B", "B", "B", "N", "N", "N", "N", "N", "N", "B", "B", "B", "B", "B", "B", "N", "N", "N", "N", "N", "N", "B", "B", "B", "B", "B", "B", "N", "N", "N", "N", "N", "N", "B", "B", "B", "B", "B", "B", "N", "N", "N", "N", "N", "N", "B", "B", "B", "B", "B", "B", "N", "N", "N", "Cu", "Cu", "Cu", "Cu", "Cu", "Au", "Au", "Cu", "Cu", "Cu", "Cu", "Cu", "Cu", "Au", "Au", "Cu", "Cu", "Cu", "Cu", "Cu", "Cu", "Au", "Au", "Cu", "Cu", "Cu", "Cu", "Cu", "Cu", "Au", "Au"], "cartesian_positions_angstrom": [[0.275, 4.026, -10.563], [2.905, 0.296, -10.42], [0.3, 0.333, -10.413], [2.807, 4.105, -10.389], [1.668, 6.149, -9.453], [4.342, 5.841, -9.143], [3.971, 2.245, -8.985], [1.418, 2.242, -8.954], [0.044, 0.104, -7.761], [2.6, -0.015, -7.747], [2.519, 5.043, -7.638], [0.27, 2.538, -7.16], [5.039, 5.16, -7.136], [2.306, 2.528, -7.099], [5.098, 3.85, -6.406], [0.002, 6.326, -6.313], [2.548, 6.388, -6.275], [0.039, 1.378, -6.282], [2.57, 1.324, -6.296], [2.529, 3.738, -6.28], [1.289, 6.39, -5.446], [3.814, 6.4, -5.451], [3.856, 1.292, -5.446], [3.804, 3.819, -5.425], [1.287, 1.253, -5.414], [1.285, 3.846, -5.397], [3.84, 0.009, -4.524], [3.822, 5.105, -4.525], [1.268, 5.107, -4.509], [1.274, 7.658, -4.517], [3.838, 2.559, -4.508], [1.27, 2.565, -4.495], [2.556, 0.001, -3.624], [2.553, 2.56, -3.61], [2.554, 5.107, -3.614], [5.11, -0.0, -3.622], [5.108, 2.555, -3.607], [5.098, 5.108, -3.615], [2.555, 1.278, -2.71], [2.555, 3.832, -2.71], [2.555, 6.387, -2.71], [5.11, 1.278, -2.71], [5.11, 3.832, -2.71], [5.11, 6.387, -2.71], [3.832, 6.387, -1.807], [3.832, 1.278, -1.807], [3.832, 3.832, -1.807], [1.278, 6.387, -1.807], [1.278, 1.278, -1.807], [1.278, 3.832, -1.807], [3.832, 7.665, -0.903], [3.832, 2.555, -0.903], [3.832, 5.11, -0.903], [1.278, 7.665, -0.903], [1.278, 2.555, -0.903], [1.278, 5.11, -0.903], [0.0, 5.11, 0.0], [0.0, 0.0, 0.0], [0.0, 2.555, 0.0], [2.555, 5.11, 0.0], [2.555, 0.0, 0.0], [2.555, 2.555, 0.0], [0.0, 6.387, 0.903], [0.0, 1.278, 0.903], [0.0, 3.832, 0.903], [2.555, 6.387, 0.903], [2.555, 1.278, 0.903], [2.555, 3.832, 0.903], [1.278, 3.832, 1.807], [1.278, 6.387, 1.807], [1.278, 1.278, 1.807], [3.832, 3.832, 1.807], [3.832, 6.387, 1.807], [3.832, 1.278, 1.807], [1.278, 5.11, 2.71], [1.278, 7.665, 2.71], [1.278, 2.555, 2.71], [3.832, 5.11, 2.71], [3.832, 7.665, 2.71], [3.832, 2.555, 2.71], [2.553, 2.551, 3.61], [2.558, 5.114, 3.605], [2.557, 0.007, 3.608], [0.001, 2.556, 3.606], [-0.002, 5.112, 3.614], [-0.002, -0.013, 3.608], [5.104, 1.274, 4.504], [2.555, 6.393, 4.508], [2.56, 3.831, 4.513], [0.001, 3.831, 4.519], [2.553, 1.282, 4.52], [0.001, 6.38, 4.523], [1.264, 1.276, 5.406], [3.828, 3.851, 5.418], [3.835, 1.285, 5.418], [1.289, 3.844, 5.407], [3.822, 6.364, 5.408], [1.291, 6.374, 5.408], [1.265, 2.535, 6.323], [3.827, 0.014, 6.319], [1.263, -0.006, 6.314], [1.299, 5.121, 6.32], [3.834, 5.1, 6.328], [3.831, 2.557, 6.366], [0.013, 2.835, 7.096], [5.084, 7.406, 7.083], [2.553, 0.089, 7.237], [2.569, 5.08, 7.196], [2.52, 2.469, 7.279], [0.034, 5.136, 7.308], [0.118, 3.83, 8.086], [5.016, 6.446, 8.097], [2.532, 1.246, 8.138], [2.008, 3.892, 8.825], [3.176, 6.185, 8.87], [1.174, 7.606, 9.168], [4.262, 3.875, 9.753], [3.289, 1.442, 9.942], [0.724, 1.969, 10.6], [1.2, 5.545, 10.633], [2.564, 3.601, 11.535], [4.763, 7.51, 11.578], [2.197, 7.659, 11.713], [5.046, 3.831, 12.099], [0.947, 5.826, 13.164], [1.046, 1.789, 13.153], [3.504, 5.703, 12.945], [3.607, 1.782, 12.981], [2.208, 3.769, 14.255], [2.286, 7.598, 14.402], [4.742, 3.754, 14.509], [4.817, 7.6, 14.412], [3.537, 5.676, 15.61], [3.544, 1.845, 15.706], [0.994, 5.664, 15.753], [0.993, 1.857, 15.744], [4.87, 3.747, 17.095], [4.826, 7.618, 17.031], [2.317, 3.733, 16.975], [2.273, 7.633, 17.03], [0.971, 5.743, 18.401], [1.008, 1.848, 18.403], [3.523, 5.689, 18.211], [3.576, 1.839, 18.425]]}}], "run_times": ["structure search with the learned potential PET-MAD, 2 runs (110 to 144 atoms): 1,003 to 1,174 s each on 16 vCPUs (AMD EPYC).", "r²SCAN relaxation in our DFT code, 2 runs (110 to 144 atoms): 203 to 304 s each on 16 vCPUs (AMD EPYC).", "r²SCAN single point in our DFT code (110 atoms): 805 s on 16 vCPUs (Intel Xeon).", "r²SCAN single point in our DFT code (144 atoms): 124 s on 16 vCPUs (AMD EPYC)."]}